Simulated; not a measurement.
{"series": "Guests put into the same voids of amorphous Ta₃₉Al₁₄N₄₇, in which only the guest changes", "guest": "Hf", "host": "amorphous Ta₃₉Al₁₄N₄₇", "what": "One extra Hf atom, put in turn into each cell's roomiest void and the roomiest that lies 4.5 Å or more from that, and the lowest way that was found out of the place in which it comes to rest. That can be the site of a host atom, which it has pushed away. These are single hops, often uphill or with neighbours moving too, and not a path across the film.", "method": "Plane-wave PAW DFT in our DFT code, in neutral cells at the host's own lattice, with a Gaussian smearing of 0.1 eV and no vibrational terms. r²SCAN relaxed the atoms to about 0.025 eV/Å, and ran climbing-image elastic bands to 0.06, at the one k-point (¼, ¼, ¼) and without the program's default test that a top has only one unstable direction. Its energies are single points with a search for lower electronic states, on a shifted 2×2×2 mesh, with a smooth cutoff centred on 510 eV, and are extrapolated to no smearing. PBEsol and RPBE have the same structures, scaled to the host's volume in that functional, with no relaxation or search of their own, so a very low barrier can come out negative. They start from r²SCAN's state, or for a foreign guest from V to Ni afresh, with a moment on it.", "search": "The learned potential PET-MAD-S 1.6 let the guest fall, up to six times, to any lower state that it found within 2 Å or behind a barrier under 0.3 eV. It then pulled it in up to 16 directions until it rested in a well 2 Å or more away, and relaxed up to six of those paths. r²SCAN ran up to four of the lowest. From r²SCAN's start, another learned potential then made bands to up to 32 points around the guest, and r²SCAN ran up to three of the lowest. Where r²SCAN met a lower start, both searches proposed again from there, for up to six rounds in all. r²SCAN's lowest band from the last start that moves the guest 1.8 Å or more is given, with any that ends in a well preferred.", "definitions": "The solution energy is the cell's with the guest, less the host's and that of an atom of the guest's element. Where the host relaxed to a lower state once the guest was taken out, that state is the reference (host_settled_by_eV). The barrier is the path's top over its start, and the top over the element is the sum of those two. Any settling of the glass along the path counts in its top and end. Where the guest's resting place includes the chief moves of a still lower state, which the same cell reached once a guest was taken out in another run, that one is the reference (host_settled_in_another_run_by_eV). An element's reference is its crystal, relaxed in each functional: hexagonal close-packed Hf. A rate is (kT/h) exp(−barrier/kT), with that prefactor assumed, for a guest that is already at the start. It ignores the hop back, and so is no rate of diffusion. Neighbours lie within 0.45 Å of the sum of the two covalent radii. Charges and volumes are Bader's, and are null where the program warned of unstable basins at or beside the guest, and for Be, whose charges proved erratic. Moments are Hirshfeld's, and in a host that is otherwise no magnet a small one on the cell alone may be an artefact. atoms_near lists those within 3.6 Å of the guest, by their x, y and z from it in Å. band is at the one k-point, and gives each image's distance of the guest from its start in Å, and its energy in eV. Of the other bands, an unfinished one was usually stopped as too high, so its top is no saddle, and one to no well ends under 0.05 eV below its top. band's_warnings are the program's own codes. estimated_change_at_a_relaxed_volume_eV comes from the pressures and the bulk modulus, and isn't included in any value.", "lab_check": "This missed its check. It rests on three loose measurements of Cu's activation energy, with a mark of 25% on average. The last probably includes the energy of solution, and our mean top over the element is 58% under it. We found no value that we could use for amorphous Ta–N, Ta–Si–N, Ti–Si–N, W–N or a carbide. In 32 scored cases in metallic glasses the same barrier was on average 53% off, and too low in all. So these single hops' barriers and rates shouldn't be taken for those of long-range diffusion. No solution energy was checked.", "known_errors": "Sites differ, so in nitrides and carbides a case's mean solution energy has a standard error of about 0.24 eV (34% of its typical size), and its mean barrier one of 0.23 eV (18%). In other hosts those are 0.16 eV (26%) and 0.18 eV (16%). A missed path leaves a barrier too high, and a missed site leaves a solution energy too high and usually its barrier too low. A settling of the glass that no run exposed counts as binding, and leaves a solution energy too low. The later rounds of the search lowered the first round's top by over 0.1 eV in 161 of 791 voids. In 5% of hops the motion across the top is chiefly the host's, so the barrier of the guest's own step may differ. In 15 cases, a search twice as hard from another seed moved 90 solution energies by a mean of 0.24 eV (31% of their mean size): 22 down and 14 up by over 0.1 eV, and at worst by 2.0. It moved 88 barriers by a mean of 0.29 eV (22% of their mean size): 22 down and 24 up by over 0.1 eV, and at worst by 2.5. It moved those 15 cases' mean barriers by a mean of 0.16 eV (12% of their mean size). Going from the one k-point to the mesh moved 1309 barriers of voids and vacancies by a mean of 0.05 eV (5% of their mean size), and a 3×3×3 mesh then moved 16 voids' barriers by a mean of 0.02 eV (1% of their mean size). VASP's r²SCAN, on the same structures, differed from 23 barriers by a mean of 0.005 eV (0.5% of their mean size). The test of a top's order left 13 voids' barriers unchanged, 12 of them in metallic glasses. Three more, in trial cells of nitrides, gave no comparison, as the repeat found a lower start. No larger cell was tried.", "the_host": {"cells": "3 periodic cells with no surface, chosen from four or five for a low energy and no strong Bragg peak, though so small a cell can be partly ordered or demixed. Learned potentials quenched them from the melt (NEP89, under 1 GPa, at about 500 and 600 K/ps; PET-MAD-S 1.6 at about 200 K/ps), with springs to keep hot anions from pairing. The learned PET-MAD-S 1.6 annealed each briefly and kept whichever of 430 or more local disturbances, swaps of unlike atoms among them, lowered it, and r²SCAN relaxed it to about zero stress. Such a glass can still settle further, and a deposited film can be more porous, less pure or crystalline.", "atoms_in_a_cell": {"Al": 16, "N": 52, "Ta": 44}, "in_r²SCAN_without_spin": {"density_g_cm3": 11.05, "one_cell's_rough_bulk_modulus_GPa": 220, "states_at_the_Fermi_level_per_eV_and_atom": 0.23}}, "over_the_voids": {"solution_energy_eV": {"count": 6, "mean": {"r²SCAN": -0.12, "PBEsol": -0.51, "RPBE": 0.05}, "r²SCAN's_range": [-1.6], "methods'_agreement_beyond_0.05_eV": {"on_each_member's_sign": {"agree": 4, "disagree": 1, "too_close_to_tell": 1}, "on_each_pair's_order": {"agree": 14, "disagree": 0, "too_close_to_tell": 1}}}, "barrier_eV": {"count": 5, "mean": {"r²SCAN": 2.35, "PBEsol": 2.17, "RPBE": 2.0}, "r²SCAN's_range": [4.59], "r²SCAN's_standard_error": 0.58, "methods'_agreement_beyond_0.05_eV": {"on_each_member's_sign": {"agree": 5, "disagree": 0}, "on_each_pair's_order": {"agree": 9, "disagree": 1}}}, "top_over_the_element_eV": {"count": 5, "mean": {"r²SCAN": 2.32, "PBEsol": 1.82, "RPBE": 2.18}, "r²SCAN's_range": [1.6, 3.0], "r²SCAN's_standard_error": 0.27, "methods'_agreement_beyond_0.05_eV": {"on_each_member's_sign": {"agree": 5, "disagree": 0}, "on_each_pair's_order": {"agree": 8, "disagree": 2}}}}, "voids": [{"cell": 1, "barrier_eV": {"PBEsol": 1.31, "RPBE": 1.07}, "end_over_start_eV": {"PBEsol": 0.06, "RPBE": 0.25}, "log10_of_the_hop's_rate_per_s": {"100 °C": {"r²SCAN": -4.5, "PBEsol": -4.8, "RPBE": -1.5, "spread": 3.3}, "400 °C": {"r²SCAN": 3.5, "PBEsol": 3.3, "RPBE": 5.2, "spread": 1.9}}, "in_r²SCAN": {"start's_distance_from_the_void_Å": 1.7, "at_the_start": {"neighbours": {"Al": {"count": 2, "shortest_Å": 3.14, "mean_Å": 3.22}, "N": {"count": 4, "shortest_Å": 2.1, "mean_Å": 2.18}, "Ta": {"count": 8, "shortest_Å": 2.88, "mean_Å": 3.13}}, "charge_e": 1.71, "volume_Å³": 13.6, "moment_μB": 0.0, "atoms_near": "N -1.38 -0.08 1.58; N 1.26 1.72 0.30; N 0.89 -1.40 -1.46; N 0.30 -1.99 1.05; Ta -2.86 0.30 -0.02; Ta 0.34 -0.78 2.77; Ta 2.33 -1.74 0.14; Ta -0.44 -2.94 -0.64; Ta 0.00 3.09 -0.31; Al 2.62 1.39 -1.02; N -0.66 0.51 -3.15; Al -1.90 1.57 -2.20; Ta -1.82 -2.19 1.72; Ta 2.75 0.74 1.80; N 3.39 -0.02 -0.10; Ta -0.49 -1.58 -3.10; N 1.09 1.08 3.16"}, "host_atoms_displaced_over_1_Å_at_the_start": {"Al": 1, "N": 2, "Ta": 1}, "rise_in_the_cell's_pressure_on_insertion_GPa": 1.72, "estimated_change_at_a_relaxed_volume_eV": {"solution_energy": -0.05, "barrier": -0.1}, "at_the_top": {"neighbours": {"N": {"count": 4, "shortest_Å": 2.01, "mean_Å": 2.12}, "Ta": {"count": 9, "shortest_Å": 2.86, "mean_Å": 3.26}}, "charge_e": 1.93, "volume_Å³": 13.4, "moment_μB": 0.0, "atoms_near": "N -1.91 -0.39 0.51; N 1.37 1.47 -0.65; N 0.92 0.36 1.89; N 0.19 -2.22 0.15; Ta 0.74 -1.79 2.11; Ta 2.87 0.29 0.65; Ta -0.03 2.74 -1.31; N 0.76 -1.71 -2.46; Ta 2.15 -2.09 -0.95; Ta -1.88 -2.39 0.94; Ta -3.07 0.09 -1.10; Al 2.48 1.07 -2.13; Ta -0.58 -3.11 -1.53; N 3.27 -0.38 -1.28"}, "moving_most_across_the_top": "the guest", "at_the_end": {"neighbours": {"Al": {"count": 1, "shortest_Å": 3.38, "mean_Å": 3.38}, "N": {"count": 4, "shortest_Å": 2.05, "mean_Å": 2.13}, "Ta": {"count": 9, "shortest_Å": 2.98, "mean_Å": 3.2}}, "charge_e": null, "moment_μB": 0.0}, "jump_Å": 2.16, "neighbours_left_behind": 8, "other_atoms_that_moved_over_1_Å": [], "band": [[0.0, 0.0], [0.1, 0.08], [0.3, 0.41], [1.1, 1.19], [1.6, 1.16], [1.9, 1.09], [2.0, 0.96], [2.0, 0.94], [2.2, 0.88], [2.2, 0.61], [2.2, 0.4]], "other_bands'_tops_eV": ["1.19", "1.19", "6.19 (unfinished)"], "moved_with_spin": false, "rise_in_the_cell's_pressure_from_start_to_top_GPa": 1.14}}, {"cell": 1, "solution_energy_eV": {"r²SCAN": 0.41, "PBEsol": 0.25, "RPBE": 0.54}, "barrier_eV": {"r²SCAN": 1.95, "PBEsol": 1.78, "RPBE": 1.64}, "top_over_the_element_eV": {"r²SCAN": 2.36, "PBEsol": 2.03, "RPBE": 2.17}, "end_over_start_eV": {"r²SCAN": 1.66, "PBEsol": 1.58, "RPBE": 1.34}, "log10_of_the_hop's_rate_per_s": {"100 °C": {"r²SCAN": -13.4, "PBEsol": -11.1, "RPBE": -9.2, "spread": 4.2}, "400 °C": {"r²SCAN": -1.4, "PBEsol": -0.2, "RPBE": 0.9, "spread": 2.3}}, "in_r²SCAN": {"start's_distance_from_the_void_Å": 2.0, "at_the_start": {"neighbours": {"Al": {"count": 5, "shortest_Å": 2.62, "mean_Å": 2.81}, "N": {"count": 6, "shortest_Å": 2.14, "mean_Å": 2.22}, "Ta": {"count": 3, "shortest_Å": 3.08, "mean_Å": 3.29}}, "charge_e": 2.2, "volume_Å³": 10.7, "moment_μB": 0.0, "atoms_near": "N 0.81 0.61 -1.89; N 0.90 -0.12 1.98; N -0.28 2.15 0.26; N -0.08 -1.99 -0.94; N -1.81 0.15 -1.35; N -1.70 -0.84 1.37; Al -0.56 -0.89 -2.40; Al -0.18 -1.72 2.07; Al -2.79 0.20 0.20; Al 1.05 2.43 -1.18; Al 2.70 -0.14 1.32; Ta 1.11 2.30 1.73; Ta 2.74 -0.27 -1.43; Al -1.87 1.65 -2.44"}, "host_atoms_displaced_over_1_Å_at_the_start": {"Al": 2}, "rise_in_the_cell's_pressure_on_insertion_GPa": 2.76, "estimated_change_at_a_relaxed_volume_eV": {"solution_energy": -0.13, "barrier": -0.05}, "at_the_top": {"neighbours": {"Al": {"count": 5, "shortest_Å": 2.62, "mean_Å": 2.92}, "N": {"count": 4, "shortest_Å": 2.07, "mean_Å": 2.29}, "Ta": {"count": 5, "shortest_Å": 2.99, "mean_Å": 3.24}}, "charge_e": null, "moment_μB": 0.0}, "moving_most_across_the_top": "the guest", "at_the_end": {"neighbours": {"Al": {"count": 5, "shortest_Å": 2.66, "mean_Å": 2.92}, "N": {"count": 4, "shortest_Å": 2.07, "mean_Å": 2.15}, "Ta": {"count": 6, "shortest_Å": 2.95, "mean_Å": 3.34}}, "charge_e": null, "moment_μB": 0.0}, "jump_Å": 1.98, "neighbours_left_behind": 6, "other_atoms_that_moved_over_1_Å": ["Al 1.5", "Al 1.0"], "band": [[0.0, 0.0], [0.0, 0.17], [0.2, 0.39], [0.4, 0.51], [0.6, 1.03], [1.0, 1.35], [1.7, 1.95], [1.9, 1.82], [2.0, 1.61]], "other_bands'_tops_eV": ["2.13", "2.41 (unfinished)", "2.92 (unfinished)", "3.65 (unfinished)"], "moved_with_spin": false, "rise_in_the_cell's_pressure_from_start_to_top_GPa": 0.44}}, {"cell": 2, "no_barrier": "Its band didn't settle on a saddle.", "solution_energy_eV": {"r²SCAN": -0.57, "PBEsol": -1.34, "RPBE": -0.61}, "host_settled_in_another_run_by_eV": {"r²SCAN": 0.62}, "in_r²SCAN": {"start's_distance_from_the_void_Å": 1.1, "at_the_start": {"neighbours": {"Al": {"count": 1, "shortest_Å": 3.19, "mean_Å": 3.19}, "N": {"count": 5, "shortest_Å": 2.12, "mean_Å": 2.33}, "Ta": {"count": 8, "shortest_Å": 2.97, "mean_Å": 3.29}}, "charge_e": 2.0, "volume_Å³": 13.1, "moment_μB": 0.0}, "host_atoms_displaced_over_1_Å_at_the_start": {"Al": 1, "N": 5, "Ta": 1}, "rise_in_the_cell's_pressure_on_insertion_GPa": 1.12, "estimated_change_at_a_relaxed_volume_eV": {"solution_energy": 0.0}}}, {"cell": 2, "took_the_site_of_a_host_atom": "Ta", "solution_energy_eV": {"r²SCAN": -1.6, "PBEsol": -1.65, "RPBE": -1.32}, "barrier_eV": {"r²SCAN": 4.59, "PBEsol": 3.82, "RPBE": 3.88}, "top_over_the_element_eV": {"r²SCAN": 3.0, "PBEsol": 2.17, "RPBE": 2.56}, "end_over_start_eV": {"r²SCAN": 3.71, "PBEsol": 3.43, "RPBE": 3.06}, "log10_of_the_hop's_rate_per_s": {"100 °C": {"r²SCAN": -49.2, "PBEsol": -38.7, "RPBE": -39.5, "spread": 10.5}, "400 °C": {"r²SCAN": -21.3, "PBEsol": -15.4, "RPBE": -15.9, "spread": 5.9}}, "in_r²SCAN": {"start's_distance_from_the_void_Å": 2.7, "at_the_start": {"neighbours": {"N": {"count": 5, "shortest_Å": 2.04, "mean_Å": 2.19}, "Ta": {"count": 11, "shortest_Å": 2.92, "mean_Å": 3.35}}, "charge_e": 2.14, "volume_Å³": 11.8, "moment_μB": 0.0}, "host_atoms_displaced_over_1_Å_at_the_start": {"Al": 1, "Ta": 1}, "rise_in_the_cell's_pressure_on_insertion_GPa": 1.41, "estimated_change_at_a_relaxed_volume_eV": {"solution_energy": -0.02, "barrier": 0.01}, "at_the_top": {"neighbours": {"Al": {"count": 2, "shortest_Å": 3.18, "mean_Å": 3.18}, "N": {"count": 5, "shortest_Å": 2.08, "mean_Å": 2.31}, "Ta": {"count": 5, "shortest_Å": 2.91, "mean_Å": 3.1}}, "charge_e": null, "moment_μB": 0.0, "atoms_near": "N -1.36 -0.50 1.48; N 1.91 0.48 -0.75; N -0.42 -2.04 -0.77; N 0.34 2.35 -0.10; N 0.91 1.24 2.32; Ta 0.61 -0.87 2.71; Ta 2.18 1.89 0.77; Ta 0.90 1.95 -2.11; N 1.39 -2.36 1.34; Al -1.68 -1.55 -2.21; Al 1.40 -2.82 -0.49; Ta -3.19 -0.19 0.42; Ta -1.71 -2.61 1.21; N -2.92 -0.23 -1.64; N -1.30 2.27 -2.29"}, "moving_most_across_the_top": "the guest", "at_the_end": {"neighbours": {"Al": {"count": 2, "shortest_Å": 3.09, "mean_Å": 3.25}, "N": {"count": 4, "shortest_Å": 2.03, "mean_Å": 2.09}, "Ta": {"count": 7, "shortest_Å": 2.94, "mean_Å": 3.38}}, "charge_e": 2.22, "volume_Å³": 13.4, "moment_μB": 0.0}, "jump_Å": 3.34, "neighbours_left_behind": 11, "other_atoms_that_moved_over_1_Å": ["Al 2.2", "Al 2.0"], "band": [[0.0, 0.0], [0.0, 0.47], [0.0, 1.35], [0.1, 1.59], [0.7, 2.89], [1.6, 3.97], [2.0, 4.05], [2.5, 4.57], [2.8, 4.32], [3.0, 3.94], [3.3, 3.79]], "other_bands'_tops_eV": ["5.03 (unfinished)"], "moved_with_spin": false, "rise_in_the_cell's_pressure_from_start_to_top_GPa": -0.24}}, {"cell": 3, "solution_energy_eV": {"r²SCAN": -0.22, "PBEsol": -0.62, "RPBE": 0.05}, "barrier_eV": {"r²SCAN": 1.82, "PBEsol": 1.92, "RPBE": 1.54}, "top_over_the_element_eV": {"r²SCAN": 1.6, "PBEsol": 1.3, "RPBE": 1.59}, "end_over_start_eV": {"r²SCAN": 1.68, "PBEsol": 1.62, "RPBE": 1.4}, "log10_of_the_hop's_rate_per_s": {"100 °C": {"r²SCAN": -11.7, "PBEsol": -13.1, "RPBE": -7.9, "spread": 5.2}, "400 °C": {"r²SCAN": -0.5, "PBEsol": -1.3, "RPBE": 1.6, "spread": 2.9}}, "in_r²SCAN": {"start's_distance_from_the_void_Å": 0.3, "at_the_start": {"neighbours": {"Al": {"count": 1, "shortest_Å": 2.81, "mean_Å": 2.81}, "N": {"count": 6, "shortest_Å": 2.14, "mean_Å": 2.29}, "Ta": {"count": 10, "shortest_Å": 2.88, "mean_Å": 3.24}}, "charge_e": 1.87, "volume_Å³": 12.1, "moment_μB": 0.0, "atoms_near": "N 0.83 1.02 -1.69; N 1.28 1.32 1.16; N 0.55 -1.53 1.50; N -0.13 -1.87 -1.48; N -1.27 1.98 -0.45; N -2.14 -0.31 -1.11; Al 0.17 -2.80 0.23; Ta -2.70 0.83 0.58; Ta -1.16 1.09 -2.41; Ta 2.64 1.01 -0.63; Ta -0.88 -0.82 2.90; Ta 1.25 -0.80 -2.78; Ta 2.14 -0.38 2.34; Ta 0.55 3.03 -0.85; N -1.68 -2.99 0.49; N -2.75 -0.48 2.14; Ta -2.20 -2.47 -1.38; N -2.01 2.20 2.00"}, "host_atoms_displaced_over_1_Å_at_the_start": {}, "rise_in_the_cell's_pressure_on_insertion_GPa": 1.19, "estimated_change_at_a_relaxed_volume_eV": {"solution_energy": -0.03, "barrier": -0.01}, "at_the_top": {"neighbours": {"Al": {"count": 1, "shortest_Å": 2.75, "mean_Å": 2.75}, "N": {"count": 3, "shortest_Å": 2.08, "mean_Å": 2.18}, "Ta": {"count": 11, "shortest_Å": 2.86, "mean_Å": 3.33}}, "charge_e": 1.65, "volume_Å³": 13.9, "moment_μB": 0.0}, "moving_most_across_the_top": "the guest", "at_the_end": {"neighbours": {"Al": {"count": 1, "shortest_Å": 2.79, "mean_Å": 2.79}, "N": {"count": 4, "shortest_Å": 2.08, "mean_Å": 2.29}, "Ta": {"count": 10, "shortest_Å": 2.76, "mean_Å": 3.23}}, "charge_e": 1.73, "volume_Å³": 13.1, "moment_μB": 0.0}, "jump_Å": 2.62, "neighbours_left_behind": 9, "other_atoms_that_moved_over_1_Å": ["Al 1.6", "Ta 1.6", "N 1.4", "Al 1.1", "N 1.1", "N 1.1"], "band": [[0.0, 0.0], [0.0, 0.08], [0.1, 0.3], [1.1, 1.69], [1.8, 1.68], [1.9, 1.62], [1.9, 1.7], [1.9, 1.72], [1.9, 1.43], [2.2, 1.81], [2.6, 1.72]], "other_bands'_tops_eV": ["2.80 (unfinished)", "2.90 (unfinished)", "3.79 (unfinished)"], "moved_with_spin": false, "rise_in_the_cell's_pressure_from_start_to_top_GPa": 0.24}}, {"cell": 3, "solution_energy_eV": {"r²SCAN": -0.25, "PBEsol": -0.77, "RPBE": 0.07}, "barrier_eV": {"r²SCAN": 2.1, "PBEsol": 2.0, "RPBE": 1.88}, "top_over_the_element_eV": {"r²SCAN": 1.85, "PBEsol": 1.23, "RPBE": 1.95}, "end_over_start_eV": {"r²SCAN": 1.9, "PBEsol": 2.08, "RPBE": 1.78}, "log10_of_the_hop's_rate_per_s": {"100 °C": {"r²SCAN": -15.4, "PBEsol": -14.2, "RPBE": -12.5, "spread": 2.9}, "400 °C": {"r²SCAN": -2.5, "PBEsol": -1.9, "RPBE": -0.9, "spread": 1.6}}, "in_r²SCAN": {"start's_distance_from_the_void_Å": 1.3, "at_the_start": {"neighbours": {"Al": {"count": 3, "shortest_Å": 2.74, "mean_Å": 2.9}, "N": {"count": 6, "shortest_Å": 2.25, "mean_Å": 2.37}, "Ta": {"count": 9, "shortest_Å": 2.91, "mean_Å": 3.48}}, "charge_e": null, "moment_μB": 0.0, "atoms_near": "N 1.42 0.69 1.61; N -1.75 0.38 1.41; N 0.50 -1.66 1.50; N 1.07 1.11 -1.74; N -1.87 0.55 -1.50; N -0.28 2.61 0.13; Al -0.74 1.99 -1.73; Al -0.31 -2.39 -1.37; Ta -0.33 -0.31 2.88; Ta -3.02 -0.57 0.05; Ta 2.61 -1.05 1.49; Al -1.67 2.23 1.55; Ta 1.11 -0.81 -2.89; Ta -1.15 -3.06 1.28; Al 1.73 -3.06 -0.20"}, "host_atoms_displaced_over_1_Å_at_the_start": {}, "rise_in_the_cell's_pressure_on_insertion_GPa": -0.27, "estimated_change_at_a_relaxed_volume_eV": {"solution_energy": 0.0, "barrier": -0.02}, "at_the_top": {"neighbours": {"Al": {"count": 3, "shortest_Å": 2.83, "mean_Å": 3.1}, "N": {"count": 5, "shortest_Å": 2.15, "mean_Å": 2.32}, "Ta": {"count": 7, "shortest_Å": 2.76, "mean_Å": 3.16}}, "charge_e": 1.63, "volume_Å³": 14.4, "moment_μB": 0.0}, "moving_most_across_the_top": "Al, 3.3 Å from the guest", "at_the_end": {"neighbours": {"Al": {"count": 3, "shortest_Å": 2.73, "mean_Å": 2.96}, "N": {"count": 4, "shortest_Å": 2.08, "mean_Å": 2.35}, "Ta": {"count": 8, "shortest_Å": 2.86, "mean_Å": 3.3}}, "charge_e": null, "moment_μB": 0.0}, "jump_Å": 1.9, "neighbours_left_behind": 8, "other_atoms_that_moved_over_1_Å": ["Al 2.1", "Al 1.7"], "band": [[0.0, 0.0], [0.2, 0.67], [0.1, 0.5], [0.1, 0.22], [0.3, 0.67], [0.7, 1.45], [1.5, 1.7], [1.6, 1.9], [1.6, 2.1], [1.7, 1.88], [1.9, 1.85]], "band's_warnings": ["neb_electronic_states", "neb_end_point"], "other_bands'_tops_eV": ["2.89 (unfinished)", "4.03 (unfinished)", "4.32 (unfinished)", "4.48 (unfinished)", "4.73 (unfinished)"], "moved_with_spin": false, "rise_in_the_cell's_pressure_from_start_to_top_GPa": 1.39}}], "run_times": ["a search for paths on the learned potential PET-MAD-S 1.6 (113 atoms): 3,819 s on 16 vCPUs (Intel Xeon).", "r²SCAN relaxations and elastic bands in our DFT code, for a guest in a void, 16 runs (113 atoms): 42 to 206 s each on one H100.", "searches for saddles and their ends with a learned potential, and not DFT, 9 runs (113 atoms): 20 to 152 s each on one shared H100.", "a search for paths on the learned potential PET-MAD-S 1.6, 4 runs (113 atoms): 1,907 to 3,225 s each on 4 vCPUs (AMD EPYC).", "searches for lower electronic states, and single points in r²SCAN, PBEsol and RPBE, in our DFT code, 6 runs (113 atoms): 106 to 130 s each on one H100.", "r²SCAN relaxation of an element's crystal in our DFT code (2 atoms): 15 s on 8 vCPUs (AMD EPYC).", "PBEsol relaxation of an element's crystal in our DFT code (2 atoms): 10 s on 8 vCPUs (AMD EPYC).", "RPBE relaxation of an element's crystal in our DFT code (2 atoms): 11 s on 8 vCPUs (AMD EPYC).", "searches for lower electronic states, and single points in r²SCAN, PBEsol and RPBE, in our DFT code, 3 runs (112 atoms): 40 to 44 s each on one H200."]}